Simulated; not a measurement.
{"formula": "BaNi(SeO3)2", "space_group": "C2/c", "property": "magnetic ordering temperature, exchange couplings and magnons", "method": {"name": "r²SCAN+U (U = 2.4 eV on Ni) fit to collinear orders' energies, with a classical Monte Carlo", "program": "The DFT code and UppASD 6.0.2", "known_error": "On oxides and fluorides with a U it was mostly too low, and came within a quarter of the measured ordering temperature for 7 of 9 in our first test but only 1 of 11 in a second, where it gave 0.1 to 2 times the measured one, and it was far too high for a ferromagnetic iodide."}, "notes": ["These values belong to the calculated collinear order, which may well not be the real one, and another order would have others.", "The couplings are from the energies of collinear orders, with the relaxed crystal held. 12 runs were made, in cells of up to 40 atoms. The k-meshes have 15 to 30 points.", "The model leaves out anisotropy, which can hold a collinear order against a small gain.", "The Curie–Weiss temperature is much rougher than an ordering temperature, and can have the wrong sign where couplings compete.", "A coupling's neighbours are the number of such pairs that an atom of its first site has, on average.", "With the same couplings, quantum spins S would have mean-field and Curie–Weiss temperatures (S + 1)/S times as large as these classical ones.", "With a U the couplings and magnons may still be too strong. Classical spins order too low, which can hide that in the temperature.", "The remaining notes are on the crystal's structure and ground state.", "In our tests on oxides of divalent Mn or Ni, the gap in r²SCAN with a U was mostly too narrow, by up to 1.8 eV.", "r²SCAN+U can choose the wrong magnetic order, or give one to a crystal that really has none."], "caution": "Some of these results are doubtful; see the notes after them.", "structure": {"cell": {"a": 7.824, "b": 5.202, "c": 15.921, "beta": 97.52}, "sites": [["Ba", "4e", 0, 0.0185, 0.25], ["Ni", "4a", 0, 0, 0], ["Se", "8f", 0.1619, 0.4965, 0.4104], ["O", "8f", 0.0676, 0.209, 0.906], ["O", "8f", 0.0062, 0.2949, 0.0811], ["O", "8f", 0.189, 0.4592, 0.3084]], "relaxed_in": "r²SCAN+U (U = 2.4 eV on Ni)", "starting_structure": "a calculated one from the Open Quantum Materials Database"}, "values": {"curie_temperature_K": null, "mean_field_temperature_K": null, "curie_weiss_temperature_K": 6.9, "model_keeps_the_order": false, "magnon_bandwidth_meV": null, "mean_spins_with_what_they_induce_μB": {"Ni": 2.0}, "chief_couplings": [{"pair": "Ni–Ni", "distance_Å": 4.7, "neighbours": 2, "J_meV": 1.2}, {"pair": "Ni–Ni", "distance_Å": 4.7, "neighbours": 2, "J_meV": 0.59}, {"pair": "Ni–Ni", "distance_Å": 5.2, "neighbours": 2, "J_meV": -0.9}]}, "ground_state": {"method": "r²SCAN+U", "program": "dft", "energy_above_hull_meV_per_atom": 68, "magnetic_order": "ferromagnetic", "kind_of_order_is_decided_in_this_method": false}, "notes_on_the_results": {"notes": ["They are fitted to E = −Σ J e·e over pairs of unit vectors, so a positive J favours parallel spins. There are 5 couplings, out to 8.8 Å, which take in those of longer bonds. Of the couplings, 2 are too small to tell from none, and taken as none. The fit has no separate term for 3 bonds within that reach, the shortest at 7.82 Å, so their couplings are either missing or taken in by others. The fit misses the energies by 0.02 meV per spin, where those energies span 3.9 meV per spin. One of the orders lies 0.33 meV per spin below the calculated order.", "All of one atom's couplings add up to: Ni +1.78 meV.", "Cooled in UppASD, the model ends in a spiral or canted state, 0.64 meV per spin below this order. That gain is 41.9% of the cooled state's energy. In that state the Ni–Ni pairs at 4.70 Å that are parallel in this order have a mean cosine of +0.19, and the Ni–Ni pairs at 5.20 Å that are parallel in this order have a mean cosine of −0.84.", "In a classical Monte Carlo (UppASD) the cooled state orders at 2.6 K, against 12 K in mean field. Since that state isn't the collinear order that was calculated, neither of its temperatures is given as a value. In one direction its order has next to no stiffness, since its layers or chains are hardly coupled or since couplings cancel, and a lone layer or chain of such spins never quite orders. So the Monte Carlo's figure is only an estimate: the temperature at which the order spreads across the finite sample that was simulated, or across one of its layers. Whether and where the real crystal orders would depend on its anisotropy and on quantum fluctuations, which are left out.", "The remaining notes are on the crystal's structure and ground state.", "The crystal lies 68 meV per atom above another structure of this formula, one built by analogy with a form of BaCoSe₂O₆, in space group Pnma.", "The magnetic order is undecided, since the lowest states are too close to rank with confidence."]}, "run_times": {"this_property": ["r²SCAN+U single point, 11 runs (spin-polarised): from 12 s (20 atoms, 30 k-points) to 25 s (40 atoms, 16 k-points) on 16 vCPUs (Intel Xeon), summing to 3.7 min.", "r²SCAN+U single point (20 atoms, 30 k-points, spin-polarised): 35 s on 4 vCPUs (Intel Xeon).", "UppASD, classical Heisenberg Monte Carlo temperature scan with the model's ground state (2 spins and 6 couplings per cell, supercells of some thousands of spins): 35 s on 16 vCPUs (AMD EPYC).", "Together these used 71 vCPU-minutes."]}}